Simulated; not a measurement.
{"formula": "BaMg2", "space_group": "P6_3/mmc", "property": "surface energy and work function", "of": {"face": "(1 0 -1 1)", "termination": "half a plane of Mg, with Mg at 0.35 Å and Ba at 0.56 Å beneath it as cut"}, "method": {"name": "r²SCAN on a slab", "program": "dft", "known_error": "In our r²SCAN tests, work functions were 0.2 eV too low on average and up to 0.7 (37 faces of 16 crystals), and five elements' mean surface energies within 21% of measurement; compounds' are untested."}, "notes": ["The surface stress is rough: in our test on one face of a metal, it went from 0.8 to 1.9 N/m with the mesh and the thickness.", "The cut leaves half of one plane on each side, and a face that ends in a whole plane can have very different values.", "The slab is bare and stoichiometric. A learned potential (PET-OMat) chose its cut and starting positions, from which r²SCAN relaxed it. A reconstruction may have been missed, and no other thickness was tried."], "caution": "The crystal's structure or ground state is in some doubt; see the notes after the results.", "values": {"surface_energy_J_per_m2": 0.59, "work_function_eV": 2.48, "tensile_surface_stress_averaged_over_directions_N_per_m": 0.3, "outer_atoms_move_out_from_slab_middle_A": {"Mg": -0.42}}, "structure": {"cell": {"a": 6.679, "c": 10.549}, "sites": [["Ba", "4f", "1/3", "2/3", 0.0557], ["Mg", "2a", 0, 0, 0], ["Mg", "6h", 0.8402, 0.6804, 0.25]], "relaxed_in": "r²SCAN", "starting_structure": "a measured one from the Crystallography Open Database", "slab": {"atoms": 72, "thickness_A": 15.2, "surface_cell": {"a": 12.49, "b": 13.36, "gamma": 105.5}}}, "ground_state": {"method": "r²SCAN", "program": "dft", "energy_above_hull_meV_per_atom": 0, "magnetic_order": "none"}, "notes_on_the_results": {"notes": ["The cut breaks 21.2 Ba–Mg (3.90 to 3.92 Å), 11.2 Mg–Mg (3.20 to 3.22 Å) and 6.2 Ba–Ba (4.03 to 4.10 Å) bonds per nm², for the two new faces together.", "Another cut of this face gives 0.59 J/m², as the mean of its two sides.", "The remaining notes are on the crystal's structure and ground state.", "Learned potentials relaxed some other structures of this formula and put them higher, and DFT didn't calculate them, so one may still be lower."]}, "run_times": {"this_property": ["The learned potential PET-OMat, first guess at the structure, which DFT may not use (12 atoms): 8 s on 4 vCPUs (AMD EPYC).", "The learned potential PET-OMat, screening and relaxations of candidate slabs, 3 runs (at most 112 atoms): from 21 s (1 face) to 3.8 min (12 faces) on 16 vCPUs, summing to 5.2 min.", "r²SCAN relaxation in a fixed cell, 5 runs (cell with vacuum): from 14 s (12 atoms, 36 k-points, 4 steps) to 1.9 min (36 atoms, 18 k-points, 4 steps) on 16 vCPUs (AMD EPYC), summing to 4.9 min.", "r²SCAN single point, 9 runs: from 8 s (12 atoms, 567 k-points) to 2.5 min (36 atoms, 45 k-points, cell with vacuum) on 16 vCPUs (AMD EPYC), summing to 8.1 min.", "r²SCAN single point (12 atoms, 81 k-points, cell with vacuum): 30 s on 4 vCPUs (AMD EPYC).", "Together these used 4.9 vCPU-hours.", "These runs were for 5 cuts of its faces together."]}}